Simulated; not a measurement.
{"material": "amorphous SiO₂/largely crystalline HfO₂ with an oxide layer of 75% Ge and 25% Po", "family": "dipole layers between amorphous silica and largely crystalline hafnia", "design": {"dopant": "Po", "codopant": "Ge", "share": 75}, "added_cations_1e14_per_cm2": {"Ge": 5.44, "Po": 1.81}, "method": "Learned potentials made this structure. NEP89 quenched the two films, and PET-MAD relaxed them, and then, with every mass set to 25 u, melted the middle of the stack at 5000 K, held it at 3200 K for 4.5 ps, cooled it to 1400 K in 9 ps and then to 100 K, and relaxed it. r²SCAN at 500 eV (PAW, Γ point, dipole correction) then relaxed it for up to 12 steps, towards 0.12 eV/Å. Atoms tagged 0 stayed where the potentials put them, and those tagged 2 moved as one body. The undoped stacks' and crystalline oxides' values were calculated beforehand in the DFT code, with the same PAW files. A threshold shift is the vacuum step of a blank, which is the same stack with a layer of HfO₂, less this stack's.", "check_against_measurements": "This method missed its check: for six elements, differences between mean shifts were 0.32 V off, where 0.25 was allowed and predicting no change gives 0.44. That supports a large change's direction, and not its size. The other quantities are unchecked. No measured shift was compared for Ge. No measured shift was compared for Po.", "limits": "There is no silicon channel, gate metal or fixed charge, and the layer was put at the interface by hand. The potentials have no explicit long-range electrostatics. PET-MAD's energies favour large dipoles more than r²SCAN's do, so it probably exaggerates differences between layers. The slab's free faces can set its gap. The melt's height is fixed by an assumed volume for each oxide, which the added thickness mostly repeats.", "note": "This is one small glass. Its step scatters from glass to glass by 0.6 to 1.2 V, depending on the layer, so only the mean of many is a prediction. A state's shares are as the DFT code divides it among the atoms, and another division would give other shares.", "zero_of_the_shifts": "The blank only adds HfO₂ to HfO₂, which should shift nothing, yet its vacuum step lies 0.26 ± 0.05 V from that of the stack with no layer, for an unknown cause. So the zero of these shifts is unsure by about that much, and those from the blank were mostly more negative than the measured ones.", "threshold_shift_of_all_cells_V": {"mean": -0.609, "standard_error": 0.074, "cells": 126, "mean_from_the_stack_with_no_layer": -0.348}, "r2SCAN": {"vacuum_step_hafnia_less_silica_eV": -1.29, "slab_gap_eV": 3.258, "highest_filled_state_shares": {"O": 0.87, "Si": 0.04, "Hf": 0.02, "Ge": 0.0, "Po": 0.07}, "lowest_empty_state_shares": {"O": 0.47, "Si": 0.0, "Hf": 0.02, "Ge": 0.05, "Po": 0.44}, "threshold_shift_V": 0.235, "largest_force_left_eV_per_angstrom": 0.355, "dopants": {"Ge": {"effective_coordination_number": 4.13, "oxygen_bond_angstrom": 1.765, "share_of_its_oxygens_on_Si": 0.13, "share_of_its_oxygens_on_Hf": 0.65}, "Po": {"effective_coordination_number": 3.16, "oxygen_bond_angstrom": 2.01, "share_of_its_oxygens_on_Si": 0.14, "share_of_its_oxygens_on_Hf": 0.43}}, "Si_O_Si_bridges": 46, "oxygens_on_one_Si": 4, "O_O_bonds": 0}, "structure_from_the_learned_potentials": {"cell_angstrom": [10.5, 10.5, 29.0], "elements": "O Si O O O Si Si Si Si O O Si O O Si O O Si O O O Si O O O O O Si Si Si O O O O O Si O Si O Si O O O Si Si O O O Si Si O O Si O Si O O O O O O Si O O Si O O O O O O Si Hf O O Hf O Hf O Hf O O Hf O Hf O O O O O Hf Hf Hf O O Hf O O O Hf O Hf O Hf O O O O Hf Hf Hf Hf O Hf O O O Hf O O O O O Hf O Hf O O O O Hf O O O O Hf O O O O O Hf O O O O O O O O O Ge O Po Ge O Po Ge O O O O Ge O Ge O Ge O", "tags": "000101101000011110101101111000110100010111000001100111101000011001010111222211211122221111112221221122221111221112222112212122111112211121222211111111111111111111111111", "positions_angstrom": [[9.705, 2.914, 5.182], [5.353, 4.503, 6.593], [2.316, 9.972, 5.707], [7.073, 3.318, 10.408], [0.91, 6.389, 7.523], [9.298, 6.308, 11.616], [6.497, 9.714, 10.702], [0.956, 6.766, 5.924], [1.672, 7.156, 11.43], [6.154, 0.969, 7.789], [7.594, 1.298, 5.62], [10.492, 2.656, 8.333], [0.578, 3.699, 7.237], [7.506, 8.826, 9.818], [5.966, 2.086, 10.872], [1.508, 7.354, 9.838], [2.165, 10.21, 10.183], [9.18, 1.547, 5.959], [5.154, 9.808, 9.82], [6.654, 5.392, 6.214], [2.651, 3.755, 12.122], [2.12, 10.145, 11.835], [1.204, 1.643, 8.711], [0.836, 0.596, 12.246], [9.112, 6.847, 10.136], [6.935, 0.776, 10.839], [8.85, 4.731, 11.716], [7.882, 5.614, 7.219], [3.874, 9.891, 6.244], [2.011, 6.292, 8.709], [8.493, 7.258, 12.706], [6.539, 6.28, 9.969], [5.508, 2.968, 6.076], [3.032, 6.298, 11.713], [10.183, 0.298, 5.609], [0.75, 9.684, 6.172], [4.953, 0.424, 5.541], [7.714, 7.283, 9.442], [9.308, 1.839, 7.558], [3.297, 4.805, 11.006], [10.069, 0.12, 9.993], [4.864, 4.536, 10.637], [0.666, 5.363, 5.1], [6.073, 1.426, 6.223], [3.725, 6.947, 6.406], [9.153, 5.271, 6.375], [5.13, 4.514, 8.214], [2.381, 4.942, 9.603], [8.782, 3.37, 10.807], [10.303, 4.247, 5.916], [4.221, 5.457, 5.949], [9.84, 3.421, 9.603], [0.971, 0.092, 9.147], [9.023, 9.87, 12.22], [6.166, 4.741, 9.475], [3.804, 10.355, 7.808], [9.166, 2.048, 11.649], [2.442, 7.147, 5.47], [4.506, 8.368, 6.169], [0.769, 9.697, 7.806], [0.193, 8.203, 5.707], [8.018, 8.836, 12.936], [6.539, 9.039, 12.211], [7.91, 7.113, 7.87], [4.909, 0.551, 8.758], [1.704, 8.57, 12.184], [7.689, 4.542, 8.44], [4.793, 1.858, 9.758], [3.37, 6.848, 8.002], [5.449, 2.425, 12.334], [0.358, 6.36, 12.0], [9.872, 0.568, 11.545], [0.836, 6.513, 23.461], [0.828, 2.511, 21.893], [0.836, 5.036, 22.077], [4.334, 1.259, 23.473], [9.451, 2.366, 18.072], [5.206, 0.748, 16.442], [2.586, 5.362, 23.893], [0.536, 1.942, 19.649], [1.324, 5.242, 14.2], [6.566, 6.806, 19.227], [6.084, 3.922, 22.367], [6.086, 0.111, 23.9], [0.833, 1.256, 23.473], [7.832, 10.29, 22.079], [6.719, 1.052, 19.289], [2.977, 3.937, 19.999], [2.183, 9.208, 20.243], [2.714, 6.902, 20.004], [5.538, 5.227, 15.325], [4.166, 2.34, 19.788], [7.835, 6.512, 23.464], [4.331, 7.76, 21.886], [0.834, 10.291, 22.072], [9.954, 4.563, 18.366], [2.583, 2.553, 23.847], [7.83, 2.512, 21.887], [2.226, 5.764, 17.2], [2.624, 10.15, 18.588], [6.087, 7.802, 23.841], [7.834, 1.261, 23.471], [4.335, 10.287, 22.084], [2.584, 3.92, 22.371], [9.79, 3.603, 20.265], [7.838, 8.939, 17.932], [4.083, 1.248, 18.059], [9.39, 6.631, 18.45], [6.084, 9.174, 22.369], [9.584, 9.177, 22.357], [7.841, 9.895, 19.67], [0.436, 2.16, 16.505], [5.334, 4.024, 16.925], [4.335, 6.507, 23.468], [2.578, 7.805, 23.838], [9.577, 2.556, 23.849], [7.83, 7.762, 21.878], [0.697, 7.696, 19.756], [4.352, 5.833, 18.716], [9.586, 5.367, 23.891], [4.334, 5.036, 22.078], [4.439, 9.776, 15.483], [9.585, 7.807, 23.828], [4.674, 7.681, 19.693], [4.331, 2.508, 21.888], [2.583, 9.173, 22.363], [1.089, 0.757, 17.85], [2.492, 1.246, 20.035], [1.165, 3.343, 18.208], [6.086, 9.121, 20.329], [6.11, 4.914, 18.445], [9.586, 0.112, 23.889], [6.085, 5.361, 23.892], [9.971, 4.145, 16.259], [2.35, 8.004, 15.196], [7.986, 2.506, 19.679], [2.58, 0.11, 23.892], [1.371, 8.419, 17.892], [7.834, 5.039, 22.076], [0.837, 7.761, 21.875], [6.081, 2.553, 23.842], [9.583, 3.924, 22.372], [5.927, 3.553, 20.062], [7.97, 4.27, 18.632], [1.724, 2.667, 14.974], [6.806, 4.164, 14.216], [7.574, 1.392, 13.82], [0.814, 5.65, 19.427], [10.429, 7.004, 15.941], [8.014, 9.209, 14.509], [5.286, 7.132, 14.838], [1.601, 7.268, 16.559], [4.2, 8.946, 18.296], [3.972, 8.487, 14.023], [7.812, 7.218, 17.979], [9.801, 0.916, 15.466], [9.928, 5.473, 14.747], [6.254, 2.53, 13.88], [3.442, 10.388, 12.674], [9.3, 0.932, 20.098], [7.056, 6.112, 16.799], [7.133, 0.598, 16.463], [2.452, 3.869, 13.918], [5.054, 2.035, 15.027], [2.586, 5.432, 18.99], [9.607, 8.871, 20.239], [8.208, 0.383, 15.123], [3.928, 4.588, 14.439]]}, "structure_after_r2SCAN": {"cell_angstrom": [10.5, 10.5, 29.0], "elements": "O Si O O O Si Si Si Si O O Si O O Si O O Si O O O Si O O O O O Si Si Si O O O O O Si O Si O Si O O O Si Si O O O Si Si O O Si O Si O O O O O O Si O O Si O O O O O O Si Hf O O Hf O Hf O Hf O O Hf O Hf O O O O O Hf Hf Hf O O Hf O O O Hf O Hf O Hf O O O O Hf Hf Hf Hf O Hf O O O Hf O O O O O Hf O Hf O O O O Hf O O O O Hf O O O O O Hf O O O O O O O O O Ge O Po Ge O Po Ge O O O O Ge O Ge O Ge O", "tags": "000101101000011110101101111000110100010111000001100111101000011001010111222211211122221111112221221122221111221112222112212122111112211121222211111111111111111111111111", "positions_angstrom": [[9.705, 2.914, 5.182], [5.353, 4.503, 6.593], [2.316, 9.972, 5.707], [7.1, 3.29, 10.438], [0.91, 6.389, 7.523], [9.334, 6.275, 11.568], [6.538, 9.706, 10.687], [0.956, 6.766, 5.924], [1.736, 7.136, 11.43], [6.154, 0.969, 7.789], [7.594, 1.298, 5.62], [10.492, 2.656, 8.333], [0.578, 3.699, 7.237], [7.555, 8.795, 9.838], [5.985, 2.053, 10.91], [1.508, 7.331, 9.848], [2.182, 10.181, 10.153], [9.18, 1.547, 5.959], [5.194, 9.79, 9.802], [6.654, 5.392, 6.214], [2.65, 3.67, 11.94], [2.185, 10.127, 11.81], [1.204, 1.643, 8.711], [0.883, 0.547, 12.228], [9.163, 6.793, 10.083], [6.978, 0.761, 10.81], [8.918, 4.701, 11.708], [7.882, 5.614, 7.219], [3.874, 9.891, 6.244], [2.011, 6.292, 8.709], [8.511, 7.211, 12.633], [6.574, 6.258, 9.984], [5.508, 2.968, 6.076], [3.076, 6.241, 11.655], [10.183, 0.298, 5.609], [0.75, 9.684, 6.172], [4.953, 0.424, 5.541], [7.746, 7.259, 9.444], [9.308, 1.839, 7.558], [3.328, 4.765, 10.914], [10.085, 0.121, 9.979], [4.906, 4.492, 10.618], [0.666, 5.363, 5.1], [6.073, 1.426, 6.223], [3.725, 6.947, 6.406], [9.153, 5.271, 6.375], [5.13, 4.514, 8.214], [2.397, 4.918, 9.534], [8.802, 3.33, 10.824], [10.303, 4.247, 5.916], [4.221, 5.457, 5.949], [9.841, 3.41, 9.604], [0.983, 0.09, 9.14], [9.079, 9.809, 12.165], [6.191, 4.724, 9.465], [3.804, 10.355, 7.808], [9.224, 2.023, 11.667], [2.442, 7.147, 5.47], [4.506, 8.368, 6.169], [0.769, 9.697, 7.806], [0.193, 8.203, 5.707], [8.081, 8.785, 12.902], [6.584, 9.028, 12.204], [7.91, 7.113, 7.87], [4.909, 0.551, 8.758], [1.811, 8.541, 12.182], [7.689, 4.542, 8.44], [4.809, 1.834, 9.788], [3.37, 6.848, 8.002], [5.487, 2.298, 12.396], [0.392, 6.359, 12.008], [9.918, 0.536, 11.539], [0.898, 6.515, 23.201], [0.89, 2.513, 21.633], [0.898, 5.038, 21.817], [4.396, 1.261, 23.214], [9.556, 2.399, 17.814], [5.663, 0.405, 16.662], [2.648, 5.365, 23.633], [0.597, 1.981, 19.419], [1.703, 5.255, 14.114], [6.622, 6.834, 18.941], [6.146, 3.925, 22.107], [6.148, 0.113, 23.64], [0.895, 1.258, 23.213], [7.894, 10.292, 21.819], [6.817, 1.001, 18.821], [2.966, 3.961, 19.823], [2.306, 9.24, 19.992], [2.766, 6.954, 19.739], [5.719, 5.106, 15.051], [4.18, 2.396, 19.537], [7.897, 6.514, 23.204], [4.393, 7.762, 21.626], [0.896, 10.293, 21.812], [10.006, 4.583, 18.105], [2.645, 2.555, 23.588], [7.892, 2.515, 21.628], [2.39, 5.836, 16.996], [2.725, 10.22, 18.351], [6.149, 7.804, 23.581], [7.896, 1.263, 23.212], [4.397, 10.29, 21.824], [2.646, 3.923, 22.112], [9.817, 3.618, 20.005], [7.791, 8.945, 17.66], [4.197, 1.225, 17.893], [9.429, 6.637, 18.045], [6.146, 9.176, 22.109], [9.645, 9.179, 22.098], [7.941, 9.868, 19.421], [0.544, 2.168, 16.27], [5.267, 4.122, 16.724], [4.397, 6.509, 23.208], [2.64, 7.807, 23.578], [9.639, 2.559, 23.59], [7.892, 7.764, 21.619], [0.802, 7.74, 19.5], [4.429, 5.793, 18.662], [9.647, 5.37, 23.631], [4.396, 5.038, 21.818], [5.254, 9.505, 15.355], [9.647, 7.81, 23.568], [4.734, 7.72, 19.444], [4.393, 2.511, 21.628], [2.645, 9.176, 22.104], [1.179, 0.783, 17.626], [2.545, 1.272, 19.814], [1.251, 3.38, 18.002], [6.154, 9.15, 20.067], [6.156, 4.934, 18.196], [9.648, 0.115, 23.629], [6.147, 5.363, 23.632], [10.168, 4.195, 16.019], [2.764, 8.201, 15.183], [8.034, 2.497, 19.376], [2.642, 0.113, 23.632], [1.469, 8.488, 17.659], [7.896, 5.042, 21.816], [0.899, 7.764, 21.615], [6.143, 2.556, 23.582], [9.644, 3.927, 22.112], [6.0, 3.499, 19.783], [8.014, 4.245, 18.327], [1.827, 2.618, 14.753], [7.012, 3.877, 14.2], [7.607, 1.152, 13.68], [0.854, 5.708, 19.161], [10.729, 7.109, 15.568], [8.191, 9.098, 14.476], [5.44, 6.896, 14.269], [1.829, 7.362, 16.342], [4.353, 9.022, 18.009], [4.326, 8.539, 13.895], [7.839, 7.221, 17.657], [10.028, 0.892, 15.151], [10.288, 5.494, 14.502], [6.305, 2.284, 13.96], [3.532, 10.416, 12.573], [9.342, 0.942, 19.823], [7.067, 6.112, 16.507], [7.585, 0.715, 16.426], [2.641, 3.758, 13.729], [5.301, 1.73, 15.258], [2.634, 5.447, 18.782], [9.671, 8.865, 19.961], [8.423, 0.305, 14.981], [4.23, 4.233, 14.123]]}, "run_times": ["melt and quench of 2 cells with the learned potential PET-MAD, 64 runs (168 atoms): 3,401 to 5,595 s each on 4 vCPUs (AMD EPYC, Intel Xeon).", "r²SCAN relaxation, 128 runs (168 atoms): 415 to 2,333 s each on 16 vCPUs (AMD EPYC, Intel Xeon).", "HSE06 single point, 4 runs (168 atoms): 967 to 1,011 s each on 16 vCPUs (AMD EPYC)."]}